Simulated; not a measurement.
{"formula": "HfS2", "space_group": "P6_3/mmc", "property": "point defect", "of": {"defect": "S vacancy"}, "method": {"name": "r²SCAN+rVV10 supercell at one k-point, searched from several starting structures in PBEsol, corrected for its size, and set against HSE06's band edges", "program": "VASP 6.6.1, with our DFT code for the band edges and the permittivity, and pydefect 0.10.1 for the correction", "known_error": "Seven anion vacancies' levels were 0.6 eV from measured ones on average; formation energies were 0.5 eV off for Schottky and Frenkel pairs, nearly all in halides, and a like calculation of neutral oxygen vacancies was 0.8 eV off."}, "notes": ["Charges from +2 to 0 were calculated, in a supercell of 54 atoms whose images lie 10.9 Å apart. There, at one mean-value k-point, away from Γ, VASP relaxed five defect structures with PBEsol, and then, with r²SCAN+rVV10, the best at each charge that the defect held. A relaxation stops, often at its first step in the second functional, once it is predicted to gain under 4 meV more in the first or 8 meV in the second, and that gain is counted. One that runs out of steps may have up to 50 meV left. The size correction (after Kumagai and Oba) uses a static permittivity of 4 to 32 by axis.", "The remaining notes are on the crystal's structure and ground state.", "The gap in r²SCAN+rVV10 is typically 20 to 30% too narrow, by our tests."], "caution": "Some of these results are doubtful; see the notes after them.", "structure": {"cell": {"a": 3.63, "c": 12.9}, "sites": [["Hf", "2a", 0, 0, 0], ["S", "4f", "1/3", "2/3", 0.1114]], "relaxed_in": "r²SCAN+rVV10", "starting_structure": "a calculated one from the Alexandria database"}, "values": {"host_band_gap_eV": 1.88, "stable_charges": [2, 1, 0], "further_charges_may_be_stable": true, "transition_levels": [{"charges": "+2/+1", "above_valence_band_eV": 1.56, "below_conduction_band_eV": 0.32}, {"charges": "+1/0", "above_valence_band_eV": null, "below_conduction_band_eV": null}], "formation_energy_with_fermi_level_at_valence_band_top_eV": {"+2": -0.52, "+1": 1.04, "0": null}, "formation_energy_with_fermi_level_in_mid_gap_eV": 1.36, "growth_for_these_energies": {"favours_the_defect": "most", "chemical_potentials_from_elements_at_0_K_eV": {"S": -1.61}, "in_equilibrium_with": ["solid Hf₁₃S₂₄ (structure by analogy)"]}, "opposite_growth": {"chemical_potentials_from_elements_at_0_K_eV": {"S": -0.23}, "in_equilibrium_with": ["solid HfS₃ from the Materials Project"], "adds_to_formation_energy_eV": 1.38}, "unpaired_electrons": {"+2": 0, "+1": 1}}, "ground_state": {"method": "r²SCAN+rVV10", "program": "our DFT code", "energy_above_hull_meV_per_atom": 26, "magnetic_order": "none"}, "notes_on_the_results": {"notes": ["Aligned by the mean electrostatic potential, HSE06's valence-band top lies 0.31 eV below r²SCAN+rVV10's, and its conduction-band bottom 0.19 eV above r²SCAN+rVV10's, whose gap is 1.37 eV with the supercell's settings. These values leave out spin–orbit coupling, which narrows the ground state's gap by 0.03 eV. Unless it is said below, a deep level stays put while those edges move, so its depth changes by that edge's shift.", "The level (+1/0) isn't given: a further electron may well be held like the one before it, but this method can't show how deeply. It isn't known whether the defect can turn negative. At a charge of +1 the electron has a wide orbital made of the band's own states, so that electron's energy is counted from the conduction-band bottom, and moves with it from r²SCAN to HSE06.", "At a charge of +2, its 3 nearest Hf (at first 2.54 Å away) move about 0.3 Å outwards. At a charge of +1, with one unpaired electron and 81% of the atoms' spin on seven Hf, its 3 nearest Hf (at first 2.54 Å away) move about 0.3 Å outwards.", "The following capture's numbers are only for information, and aren't settled, since a carrier has a wide orbital, which so small a cell confines. At a charge of +1 the defect can capture a hole from the valence-band top, which frees 1.56 eV. The atoms then move, by 0.9 amu^½ Å in mass-weighted distance, and give 0.21 eV to phonons, so the emission peaks at 1.35 eV. Of that relaxation, 0.19 eV is the correction for the cell's size, mostly for the ions' polarisation beyond it. The motion and its forces are only those within the cell. They relax too little within the cell for the phonons' energy to be told from noise, but by a classical estimate the band is 0.25 eV wide at half its height at 300 K. As it came, that energy is 31 meV, for a Huang–Rhys factor of 6.9, which is only for information. The two states' parabolas cross 2.1 eV up, which is the classical barrier to capture without light. Any error in HSE06's gap passes into these energies.", "These numbers aren't settled, and are only for information. With the Fermi level at the valence-band top, the formation energy came out at 2.90 eV or less at a charge of 0. A bound isn't a run's energy, but that of the next charge with a weakly bound carrier added.", "With the Fermi level less than 0.26 eV above the valence-band top its energy is below zero, so it would form until it had pushed the Fermi level back.", "The remaining notes are on the crystal's structure and ground state.", "The crystal lies 26 meV per atom above another structure of this formula, in space group P-3m1."]}, "run_times": {"this_property": ["Our DFT code, r²SCAN single point, 2 runs (6 atoms): 3 s (98 k-points) and 3 s (300 k-points) on 4 vCPUs (AMD EPYC).", "Our DFT code, r²SCAN single point with band energies, 3 runs (6 atoms): from 4 s (98 k-points, bands at 35 k-points) to 8 s (192 k-points, bands at 4 k-points) on 4 vCPUs (AMD EPYC), summing to 17 s.", "Our DFT code, HSE06 single point with band energies (6 atoms, 192 k-points, bands at 1 k-point): 39 s on 16 vCPUs (AMD EPYC).", "Our DFT code, r²SCAN DFPT Γ-point phonons, permittivity and Born charges with their ground state (6 atoms, 192 k-points, 576-point k-mesh for the density and further k-points of its own for the field's response): 39 s on 16 vCPUs (AMD EPYC).", "pydefect, finite-size charge corrections, 8 runs: 2 to 4 s each on 4 vCPUs (AMD EPYC), summing to 23 s.", "Its runs, timed or not, include those on the perfect crystal, and any on an element, but not those behind its hull of competing phases."]}}